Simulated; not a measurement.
{"formula": "Hf3Cu2Au", "space_group": "P4mm", "property": "a calculation that gave no result", "of": {"calculation": "magnetocrystalline anisotropy", "settings": {"functional": "r2SCAN", "self-consistent": false}}, "method": {"name": "magnetocrystalline anisotropy, for the crystal as relaxed in r²SCAN", "program": "dft"}, "caution": "The crystal's structure or ground state is in some doubt; see the notes after the results.", "structure": {"cell": {"a": 3.313, "c": 9.66}, "sites": [["Hf", "1a", 0, 0, 0], ["Hf", "1a", 0, 0, 0.3313], ["Hf", "1b", 0.5, 0.5, 0.5352], ["Cu", "1a", 0, 0, 0.6904], ["Cu", "1b", 0.5, 0.5, 0.1614], ["Au", "1b", 0.5, 0.5, 0.8361]], "relaxed_in": "r²SCAN", "starting_structure": "a calculated one from the Open Quantum Materials Database"}, "ground_state": {"method": "r²SCAN", "program": "dft", "energy_above_hull_meV_per_atom": 72, "magnetic_order": "ferromagnetic", "kind_of_order_is_decided_in_this_method": false}, "notes_on_the_results": {"notes": ["The anisotropy is not settled, since the spins' response to spin–orbit coupling could not be solved.", "The remaining notes are on the crystal's structure and ground state.", "The magnetic order is undecided, since a rougher run with opposed spins, which are slight within the atomic spheres, ended near or below parallel spins and wasn't followed up. DFT often gives a metal weak moments that the real one lacks, so this one's may not be real."]}, "run_times": {"this_calculation": ["r²SCAN single point with force-theorem magnetic anisotropy, stopped by an error (6 atoms, 432 k-points, spin-polarised): 65 s on 16 vCPUs (Intel Xeon)."]}}